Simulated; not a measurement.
{"formula": "CeSi", "space_group": "Pnma", "property": "relaxed structure and ground state", "method": {"name": "vdW-DF3-opt2", "program": "VASP 6.6.1", "in_general": "The crystal is relaxed with density functional theory in VASP, a plane-wave PAW code, using vdW-DF3-opt2, a nonlocal van der Waals functional, with spin. DFT starts from a learned potential's guess (PET-MAD or PET-OMat) where that lies near the starting structure, and from the starting structure too where the guess goes far. A few collinear magnetic orders are tried wherever a moment survives, and the relaxation keeps the starting symmetry unless such an order lowers it. All this is at 0 K, for perfectly ordered crystals, without zero-point energy, spin–orbit coupling or a Hubbard U. VASP gives the energies, forces and stresses, and our own optimiser moves the atoms and the cell, with the stress corrected for the finite cutoff.", "caveats": ["A partly filled f shell can have several states, which VASP didn't search, so this one may not be the lowest. We haven't tested this functional against measurements on such crystals."]}, "notes": ["Ce's 4f electrons are in the valence. Functionals often place such levels poorly, and we haven't tested vdW-DF3-opt2 on them.", "A partly filled f shell can have several states, which VASP didn't search, so this one may not be the lowest. We haven't tested this functional against measurements on such crystals."], "caution": "Some of these results are doubtful; see the notes after them.", "structure": {"cell": {"a": 8.165, "b": 3.866, "c": 5.81}, "sites": [["Ce", "4c", 0.1809, 0.25, 0.1143], ["Si", "4c", 0.0349, 0.25, 0.6234]], "relaxed_in": "vdW-DF3-opt2", "starting_structure": "a measured one from the Crystallography Open Database", "before_relaxation": {"space_group": "Pnma", "cell": {"a": 8.3, "b": 3.955, "c": 5.952}, "sites": [["Ce", "4c", 0.1794, 0.25, 0.113], ["Si", "4c", 0.0336, 0.25, 0.6205]]}}, "values": {"volume_Å3_per_atom": 22.93, "density_g_per_cm3": 6.09, "formation_energy_eV_per_atom": -0.622, "band_gap_eV": 0.0, "magnetic_order": "ferromagnetic", "net_spin_moment_μB_per_formula_unit": 0.77, "largest_atomic_spin_moment_μB": 0.64}, "measured": ["Measured at an unlisted temperature: a = 8.300 Å, b = 3.955 Å and c = 5.952 Å (Schobinger-Papamantellos and Buschow, Journal of Magnetism and Magnetic Materials 130, 242, 1994; COD 1528027). The relaxed volume is 6.1% smaller. In the measured cell, the relaxed fractional coordinates put every atom within 0.02 Å of its measured place."], "notes_on_the_results": {"notes": ["Relaxed CeSi: space group Pnma, 8 atoms in the primitive cell, 22.93 Å³ per atom, 6.09 g/cm³", "Neighbours: Ce has 7 Si at 3.02 to 3.20 Å and 8 Ce (4 at 3.67, 2 at 3.77 and 2 at 3.87 Å). Si has 2 Si at 2.47 Å (103° apart) and 7 Ce at 3.02 to 3.20 Å.", "Formation energy: −0.622 eV per atom, from fcc Ce (space group Fm-3m) and Si (space group Fd-3m).", "Magnetism: undecided, since the lowest states are too close to rank with confidence. One has opposed spins and no net moment, and the results here are for another, which is ferromagnetic, with a net moment of 0.77 μB per formula unit (μ₀M = 0.196 T). The moments within atomic spheres, whose radii are about 0.4 of each atom's shortest bond and so grow with it, are Ce 0.64 μB.", "This is the lowest state found from 14 collinear starts. On the structure relaxed from parallel spins, rougher runs with fewer k-points give the states these energies in meV per Ce, by the share of Ce–Ce pairs that are opposed: parallel, 0; half at 3.67 Å, none at 3.78 Å and none at 3.86 Å, +4.2; parallel with other moments on Ce, +6.9; half at 3.67 Å, half at 3.78 Å and all at 3.86 Å (0.5 μB on Ce), +7.6; all at 3.67 Å, none at 3.78 Å and none at 3.86 Å (0.5 μB on Ce), +9.7. With each relaxed and with the full k-points, the best other state lies 4.7 meV per Ce higher. The list leaves out further states, from +8.6 up.", "Band gap (vdW-DF3-opt2): none, so it is a metal. The density of states at the Fermi level, averaged over about 0.1 eV, is 2.99 per eV per atom. Its spin polarisation is 60%, in favour of the majority spin."]}, "run_times": {"this_calculation": ["VASP, vdW-DF3-opt2 single point, 12 runs (8 atoms): from 44 s (36 k-points, spin-polarised, light settings) to 4.9 min (120 k-points, spin-polarised, light settings) on 16 vCPUs, summing to 24 min.", "VASP, vdW-DF3-opt2 single point, 10 runs (16 atoms, spin-polarised): from 3.5 min (64 k-points, light settings) to 8.4 min (128 k-points) on 32 vCPUs, summing to 48 min.", "The learned potential PET-OMat, finite-difference Hessian to precondition DFT's relaxation, 5 runs: from 8 s (8 atoms) to 10 s (16 atoms) on 4 vCPUs (Intel Xeon), summing to 44 s.", "VASP, vdW-DF3-opt2 relaxation, 2 runs (8 atoms, spin-polarised): 5.3 min (108 k-points, 4 steps) and 9.8 min (256 k-points, 3 steps) on 16 vCPUs.", "VASP, vdW-DF3-opt2 relaxation, 3 runs (16 atoms, spin-polarised): from 11 min (72 k-points, 4 steps) to 29 min (128 k-points, 3 steps) on 32 vCPUs (AMD EPYC), summing to 65 min.", "VASP, vdW-DF3-opt2 single point with band energies (8 atoms, 256 k-points, bands at 137 k-points, spin-polarised): 4.7 min on 16 vCPUs (Intel Xeon).", "Together these used 72 vCPU-hours."]}}